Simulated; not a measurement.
{"formula": "SmTiGe", "space_group": "I4/mmm", "property": "Bader charges", "method": {"name": "r²SCAN, with Bader's analysis of the density", "program": "our DFT code", "known_error": "In our tests on ten compounds of lanthanides with 4f in the core, our DFT code's charge on the lanthanide was 0.03 to 0.08 e higher than VASP's, and no other element's differed by more."}, "notes": ["A Bader charge is not an oxidation state: in a salt it's usually smaller, and in an alloy it also counts how the atoms share the space.", "Our own script averages the atoms' charges, and gives any maximum of the density on a bond between two like atoms of a non-metal or metalloid to those atoms.", "Electrons between the atoms, as in an electride, count as an atom's unless the density has a maximum there.", "The remaining notes are on the crystal's structure and ground state.", "Sm is calculated as trivalent, with its 4f electrons held in the core, so their moment and levels are left out. Its PAW file is pslibrary's, regenerated with an added f projector that was set by agreement with VASP.", "r²SCAN can give a metal moments that are too large, or that the real one lacks, and can choose the wrong order."], "values": {"mean_charges_e": {"Sm": 1.3, "Ti": 0.75, "Ge": -2.05}, "mean_basin_volumes_Å3": {"Sm": 21.4, "Ti": 15.1, "Ge": 29.7}}, "structure": {"cell": {"a": 4.106, "c": 15.7}, "sites": [["Sm", "4e", 0, 0, 0.1742], ["Ti", "4c", 0, 0.5, 0], ["Ge", "4e", 0, 0, 0.3808]], "relaxed_in": "r²SCAN", "starting_structure": "a measured one from the Crystallography Open Database"}, "ground_state": {"method": "r²SCAN", "program": "our DFT code", "energy_above_hull_meV_per_atom": 0, "magnetic_order_without_4f_moments": "ferromagnetic"}, "run_times": {"this_property": ["Our DFT code, r²SCAN single point with Bader charges (6 atoms, 800 k-points, spin-polarised): 55 s on 4 vCPUs (AMD EPYC)."]}}